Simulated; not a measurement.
{"formula": "Ba2PtAu3Sn4", "space_group": "P-4m2", "property": "plasma frequency and Fermi velocity", "method": {"name": "r²SCAN", "program": "The DFT code and BoltzTraP2 26.3.1", "known_error": "In our tests on 28 metals, its plasma frequencies missed the measured ones by 13% in the median and were mostly too high, most of all in the magnets Fe and FeSn, at 1.7 and 2.6 times the measured."}, "notes": ["BoltzTraP2 interpolated the bands from 544 irreducible k-points. The sums over the Fermi surface are at 300 K, without spin–orbit coupling. The plasma frequency is Drude's, unscreened. All electrons are taken to have one mean free path λ, which isn't calculated. Correlations that make electrons heavier are left out."], "values": {"plasma_frequency_eV": 4.65, "rms_fermi_velocity_1e5_m_per_s": 6.73, "resistivity_times_mean_free_path_1e-16_ohm_m2": 16.2, "lowest_plasma_frequency_eV": 3.08, "highest_plasma_frequency_eV": 5.26, "resistivity_times_mean_free_path_along_best_axis_1e-16_ohm_m2": 12.6, "resistivity_times_mean_free_path_along_worst_axis_1e-16_ohm_m2": 38.5}, "structure": {"cell": {"a": 4.833, "c": 11.075}, "sites": [["Ba", "2g", 0, 0.5, 0.2422], ["Pt", "1a", 0, 0, 0], ["Au", "1b", 0.5, 0.5, 0], ["Au", "2g", 0, 0.5, 0.6335], ["Sn", "1c", 0.5, 0.5, 0.5], ["Sn", "1d", 0, 0, 0.5], ["Sn", "2g", 0, 0.5, 0.8843]], "relaxed_in": "r²SCAN", "starting_structure": "a calculated one from the Alexandria database"}, "ground_state": {"method": "r²SCAN", "program": "dft", "energy_above_hull_meV_per_atom": 33, "magnetic_order": "none"}, "notes_on_the_results": {"notes": ["The plasma frequency is 5.26 eV in the ab plane and 3.08 along c, with a root mean square of 4.65. On their own k-mesh, these sums have 0.47 states per eV and atom at the Fermi level.", "The resistivity times λ is 12.6 × 10⁻¹⁶ Ω m² in the ab plane and 38.5 along c, with a harmonic mean of 16.2."]}, "run_times": {"this_property": ["r²SCAN single point with band energies (10 atoms, 192 k-points, bands at 40 k-points): 34 s on 4 vCPUs (AMD EPYC).", "r²SCAN single point with band energies, 6 runs (10 atoms, 192 k-points): from 15 s (bands at 92 k-points) to 44 s (bands at 320 k-points) on 16 vCPUs (AMD EPYC), summing to 3.5 min.", "BoltzTraP2, band interpolation and Boltzmann transport, 4 runs (10 atoms): from 5 s (5 bands, 40 irreducible k-points) to 10 s (6 bands, 544 irreducible k-points) on 4 vCPUs (AMD EPYC), summing to 29 s.", "Together these used 60 vCPU-minutes."]}}